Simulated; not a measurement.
{"formula": "ZrNi5Si", "space_group": "P4/mmm", "property": "electric field gradients and quadrupole couplings", "method": {"name": "r²SCAN", "program": "our DFT code", "known_error": "In our tests on 74 crystals, 83 quadrupole couplings of various elements lay typically 10% from the measured ones, and within 25% four times in five, though small ones can be far off."}, "notes": ["The gradients are for atoms at rest. Vzz is the tensor's principal value of largest size. A coupling is the size of eQVzz/h, for the isotope's tabulated quadrupole moment Q (Stone, IAEA, INDC(NDS)-0833, 2021). A site's number counts its element's sites in the structure's order."], "caution": "Some of these results are doubtful; see the notes after them.", "structure": {"cell": {"a": 3.714, "c": 6.37}, "sites": [["Zr", "1a", 0, 0, 0], ["Ni", "1c", 0.5, 0.5, 0], ["Ni", "4i", 0, 0.5, 0.2925], ["Si", "1d", 0.5, 0.5, 0.5]], "relaxed_in": "r²SCAN", "starting_structure": "a guess, made by putting other elements into a known structure and scaling its cell"}, "values": {"sites": {"Zr": {"Vzz_1e21_V_per_m2": 1.8, "asymmetry": 0.0, "isotope": "91Zr", "quadrupole_coupling_size_MHz": 7.66, "highest_NQR_line_MHz": 2.3}, "Ni1": {"Vzz_1e21_V_per_m2": -3.03, "asymmetry": 0.0, "Vzz_axis": "along c", "isotope": "61Ni", "quadrupole_coupling_size_MHz": 11.9, "highest_NQR_line_MHz": 5.93}, "Ni2": {"Vzz_1e21_V_per_m2": 1.18, "asymmetry": 0.62, "Vzz_axis": "at right angles to c", "isotope": "61Ni", "quadrupole_coupling_size_MHz": 4.61, "highest_NQR_line_MHz": 2.45}, "Si": {"Vzz_1e21_V_per_m2": 1.62, "asymmetry": 0.0}}}, "ground_state": {"method": "r²SCAN", "program": "our DFT code", "energy_above_hull_meV_per_atom": 112, "magnetic_order": "none"}, "notes_on_the_results": {"notes": ["By Löwdin's projections, Ni1's d orbitals hold 8.86 electrons, and dxy + dx²−y² − (dxz + dyz)/2 − dz² is −0.02, with z along the axis of Vzz; Ni2's d orbitals hold 8.89 electrons, and dxy + dx²−y² − (dxz + dyz)/2 − dz² is −0.07, with z along the axis of Vzz. These counts move charge from anions to cations, so they compare only between sites with like neighbours, and to about 0.03 electron. A positive imbalance makes Vzz more positive, but uneven p orbitals, which aren't counted, often outweigh it.", "The gradient at Ni1 and Ni2 is less sure than the known error says. In our repeats of gradients over 0.3 × 10²¹ V/m² that passed our other checks, our DFT code's and VASP's sizes differed by over a quarter at 17 of 48 sites of Ni and 12 of 44 of Ir, against 4% of all others.", "At Zr and Si, a coarser mesh of k-points may change the gradient by up to a quarter, or by 0.04 × 10²¹ V/m² where it is small."]}, "run_times": {"this_property": ["Our DFT code, r²SCAN single point with electric field gradients (7 atoms, 4,356 k-points): 12 s on 16 vCPUs (AMD EPYC).", "Our DFT code, r²SCAN single point with electric field gradients (7 atoms, 2,016 k-points): 27 s on 4 vCPUs (AMD EPYC).", "Our DFT code, r²SCAN single point (7 atoms, 968 k-points): 19 s on 4 vCPUs (AMD EPYC).", "Together these used 6.3 vCPU-minutes."]}}